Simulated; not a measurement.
{"formula": "La3MgGaSe7", "space_group": "P6_3", "property": "band gap under pressure", "method": {"name": "r²SCAN+rVV10, from cells of slightly less and more volume with the shape and atoms relaxed, at 0 K", "program": "dft", "known_error": "In our tests of r²SCAN on nine mostly stiff crystals without moments, the gap's dE/d ln V was on average 1.0 eV from the measured one and its dE/dP 7 meV per GPa, though a soft crystal's error per GPa can be many times that."}, "notes": ["The remaining notes are on the crystal's structure and ground state.", "The gap in r²SCAN+rVV10 is typically 20 to 30% too narrow, by our tests."], "caution": "Some of these results are doubtful; see the notes after them.", "structure": {"cell": {"a": 10.57, "c": 6.396}, "sites": [["La", "6c", 0.1498, 0.3763, 0], ["Mg", "2a", 0, 0, 0.2074], ["Ga", "2b", "1/3", "2/3", 0.5859], ["Se", "2b", "1/3", "2/3", 0.2154], ["Se", "6c", 0.092, 0.5717, 0.7295], ["Se", "6c", 0.0978, 0.241, 0.4498]], "relaxed_in": "r²SCAN+rVV10", "starting_structure": "a guess, made by putting other elements into another crystal's structure, and relaxing or resizing it with learned potentials"}, "values": {"gap_slope_with_pressure_meV_per_GPa": -41.7, "gap_slope_with_log_volume_eV": 2.16, "least_direct_gap_slope_with_log_volume_eV": null, "hydrostatic_bulk_modulus_GPa": 51.8}, "ground_state": {"method": "r²SCAN+rVV10", "program": "dft", "energy_above_hull_meV_per_atom": 0, "band_gap_eV": 2.26, "magnetic_order": "none"}, "notes_on_the_results": {"notes": ["With 2% less and more volume (steps of 0.02 in ln V), and the shape and atoms relaxed, the pressure changes by +1.09 and −0.98 GPa, which is a bulk modulus of 51.8 GPa. Each 1% of volume changes a by 0.26% and c by 0.49%.", "The r²SCAN+rVV10 gap changes by −46 meV when squeezed and by +41 meV when stretched, so dE/d ln V is 2.16 eV and dE/dP is −41.7 meV per GPa.", "The least direct gap changes by −67 meV when squeezed and by +11 meV when stretched. Those make no single slope. The squeezed side alone gives a dE/d ln V of 3.33 eV and the stretched side 0.55, and neither counts as a result."]}, "run_times": {"this_property": ["r²SCAN+rVV10 relaxation in a fixed cell, 7 runs (24 atoms, 96 k-points): from 24 s (1 step) to 98 s (3 steps) on 16 vCPUs, summing to 5.9 min.", "r²SCAN+rVV10 single point with band energies, 3 runs (24 atoms, 36 k-points, bands at 33 k-points): 21 to 30 s each on 16 vCPUs (AMD EPYC), summing to 73 s.", "Together these used 1.9 vCPU-hours."]}}